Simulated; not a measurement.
{"formula": "TbScO3", "space_group": "Pnma", "property": "relaxed structure and ground state", "method": {"name": "BEEF-vdW", "program": "VASP 6.6.1", "in_general": "The crystal is relaxed with density functional theory in VASP, a plane-wave PAW code, using BEEF-vdW, a nonlocal van der Waals functional that was trained on molecules, solids and surfaces, with spin. DFT starts from a learned potential's guess (PET-MAD or PET-OMat) where that lies near the starting structure, and from the starting structure too where the guess goes far. A few collinear magnetic orders are tried wherever a moment survives, and the relaxation keeps the starting symmetry unless such an order lowers it. All this is at 0 K, for perfectly ordered crystals, without zero-point energy, spin–orbit coupling or a Hubbard U. VASP gives the energies, forces and stresses, and our own optimiser moves the atoms and the cell, with the stress corrected for the finite cutoff.", "caveats": ["Holding 4f in the core can leave false steps in formation energy against La and Lu, which keep it in the valence. We haven't measured them in BEEF-vdW. A frozen 4f shell overstates the lanthanides' contraction. In our r²SCAN tests against measured cells, insulators' volumes were typically 2% too large with Pr or Nd and 1 to 2% too small with Dy to Tm, against 0.5% too large with Y, La or Lu.", "Tb's filled 4f level can really lie above the anions' bands, and narrow the gap greatly. Tb₂O₃'s measured optical gap is 3.8 eV (quoted by Gillen et al., arXiv:1208.0503), while in our test HSE06 gave 5.1 with that shell frozen.", "Our PAW files hold the 4f electrons of Tb in the core, as those of a trivalent ion, so its 4f moments and levels are left out unless a method treats that shell by name."]}, "notes": ["Tb is calculated as trivalent, with its 4f electrons held in the core, so their moment and levels are left out."], "structure": {"cell": {"a": 5.769, "b": 8.011, "c": 5.488}, "sites": [["Tb", "4c", 0.0607, 0.25, 0.481], ["Sc", "4a", 0, 0, 0], ["O", "4c", 0.4458, 0.25, 0.6269], ["O", "8d", 0.1946, 0.5664, 0.6922]], "relaxed_in": "BEEF-vdW", "starting_structure": "a measured one from the Crystallography Open Database", "before_relaxation": {"space_group": "Pnma", "cell": {"a": 5.729, "b": 7.917, "c": 5.465}, "sites": [["Tb", "4c", 0.0595, 0.25, 0.4836], ["Sc", "4a", 0, 0, 0], ["O", "4c", 0.4449, 0.25, 0.6202], ["O", "8d", 0.2007, 0.5564, 0.6918]]}}, "values": {"volume_Å3_per_atom": 12.68, "density_g_per_cm3": 6.6, "formation_energy_eV_per_atom": -3.577, "band_gap_eV": 4.49, "least_direct_gap_eV": 4.49, "magnetic_order_without_4f_moments": "none"}, "measured": ["Measured at an unlisted temperature: a = 5.729 Å, b = 7.917 Å and c = 5.465 Å (Liferovich and Mitchell, Journal of Solid State Chemistry 177, 2188, 2004; COD 1534045). The relaxed volume is 2.3% larger. In the measured cell, the relaxed fractional coordinates put every atom within 0.09 Å of its measured place."], "notes_on_the_results": {"notes": ["Relaxed TbScO₃: space group Pnma, 20 atoms in the primitive cell, 12.68 Å³ per atom, 6.60 g/cm³", "Neighbours: Tb has 8 O at 2.25 to 2.89 Å [1 more O at 3.40 Å]. Sc has 6 O (2 at 2.10, 2 at 2.12 and 2 at 2.14 Å) [ScO₆ octahedron, angles 87 to 93°]. O1 has 2 Sc at 2.14 Å and 2 Tb at 2.25 and 2.36 Å. O2 has 2 Sc at 2.10 and 2.12 Å and 3 Tb (1 at 2.29, 1 at 2.58 and 1 at 2.89 Å). The shortest Tb–Sc distance is 3.23 Å, Tb–Tb 3.84 Å and Sc–Sc 3.98 Å.", "Formation energy: −3.577 eV per atom, from hcp Tb (space group P6_3/mmc), hcp Sc (space group P6_3/mmc, ferromagnetic in BEEF-vdW, unlike the real metal) and O₂ molecules.", "Holding 4f in the core can leave false steps in formation energy against La and Lu, which keep it in the valence. We haven't measured them in BEEF-vdW. A frozen 4f shell overstates the lanthanides' contraction. In our r²SCAN tests against measured cells, insulators' volumes were typically 2% too large with Pr or Nd and 1 to 2% too small with Dy to Tm, against 0.5% too large with Y, La or Lu. Tb's filled 4f level can really lie above the anions' bands, and narrow the gap greatly. Tb₂O₃'s measured optical gap is 3.8 eV (quoted by Gillen et al., arXiv:1208.0503), while in our test HSE06 gave 5.1 with that shell frozen.", "Magnetism: no moments survive from a start with parallel spins. Tb's 4f moment is left out, since its 4f electrons are held in the core.", "Band gap (BEEF-vdW): 4.49 eV, direct, at Γ."]}, "run_times": {"this_calculation": ["VASP, BEEF-vdW single point, 2 runs (20 atoms): 53 s (24 k-points, spin-polarised, light settings) and 11 min (90 k-points) on 32 vCPUs.", "The learned potential PET-OMat, finite-difference Hessian to precondition DFT's relaxation (20 atoms): 14 s on 4 vCPUs (AMD EPYC).", "VASP, BEEF-vdW relaxation (20 atoms, 24 k-points, 3 steps): 2.4 min on 32 vCPUs (AMD EPYC).", "VASP, BEEF-vdW single point with band energies (20 atoms, 36 k-points, bands at 74 k-points): 11 min on 32 vCPUs (AMD EPYC).", "Together these used 13 vCPU-hours."]}}